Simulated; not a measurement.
{"formula": "ZrTa2Pd9", "space_group": "I4/mmm", "property": "orbital make-up of the electronic states", "method": {"name": "r²SCAN, with Löwdin's projections of the states", "program": "our DFT code", "known_error": "In our tests on 61 crystals, our DFT code and VASP agreed within 0.05 eV on a centre and 1 point on a share nine times in ten, but another choice of orbitals often changes a share by 10 to 60% of itself, and typically moves a centre by 0.1 eV, or by 0.3 for an early metal's d and 0.7 for a metal's p."}, "notes": ["Our DFT code projects the states on free atoms' orbitals, made orthogonal by Löwdin's method, and our own script averages over energy, so counts and shares are approximate.", "A shell's centre is the mean energy of the middle 80% of its filled states, over all its element's atoms, and its marks are the means around their 10% and 90% points. Its count includes its share of the bonds, so a formally empty shell has one too.", "Energies are from the Fermi level, and states are counted down to −12 eV, or −17 for Zr 4d and Ta 5d. A shell may have gaps between its marks, so its centre is a mean and needn't be a level. Weight in a distant band can pull a mark far out, and the centre too.", "Densities of states are of both spins, and are converged to about 5%, except beside narrow peaks and in dips. Those at the Fermi level are averaged over about 0.1 eV, so beside a steep edge they take in its tail.", "The rest of the states lies in shells that aren't named, such as most elements' outer s, or in no orbital, as between the atoms. Most metals' empty p shells aren't projected on, so their neighbours' counts and shares take in part of that weight.", "These states are calculated without spin–orbit coupling, which would split Ta 5d."], "values": {"filled_shells": {"Zr 4d": {"electrons_per_atom": 2.8, "centre_eV": -2.92, "lower_mark_eV": -5.2, "upper_mark_eV": -0.6}, "Ta 5d": {"electrons_per_atom": 3.7, "centre_eV": -3.21, "lower_mark_eV": -5.6, "upper_mark_eV": -0.7}, "Pd 4d": {"electrons_per_atom": 9.2, "centre_eV": -3.44, "lower_mark_eV": -5.3, "upper_mark_eV": -1.5}}, "states_at_the_fermi_level_per_eV_per_atom": 0.31, "mean_states_per_eV_per_atom_in_ranges_from_the_fermi_level": {"−1.5 to 0 eV": 0.78, "−0.3 to 0 eV": 0.33, "0 to 0.3 eV": 0.33, "0 to 1.5 eV": 0.54}, "shares_at_the_fermi_level_percent": {"Ta 5d": 31, "Pd 4d": 28, "Zr 4d": 14, "the rest": 27}, "states_at_the_fermi_level_per_eV_per_atom_of_its_element": {"Zr 4d": 0.51, "Ta 5d": 0.58, "Pd 4d": 0.12}}, "structure": {"cell": {"a": 3.923, "c": 24.155}, "sites": [["Zr", "2a", 0, 0, 0], ["Ta", "4e", 0, 0, 0.333], ["Pd", "2b", 0, 0, 0.5], ["Pd", "4d", 0, 0.5, 0.25], ["Pd", "4e", 0, 0, 0.1685], ["Pd", "8g", 0, 0.5, 0.0869]], "relaxed_in": "r²SCAN", "starting_structure": "a calculated one, made by putting other elements into a structure from the Materials Project or the Crystallography Open Database and relaxing it with the learned potential PET-OMat"}, "ground_state": {"method": "r²SCAN", "program": "our DFT code", "energy_above_hull_meV_per_atom": 14, "magnetic_order": "none"}, "notes_on_the_results": {"notes": ["Within 1.5 eV of the Fermi level the density of states, per eV and atom and averaged over about 0.1 eV, is highest (1.29) at −1.45 eV. Within 1.5 eV of the Fermi level it is lowest (0.31) at the Fermi level."]}, "run_times": {"this_property": ["Our DFT code, r²SCAN single point with density of states (12 atoms, 9×9×9 k-mesh, 17×17×17 k-mesh for the density of states): 42 s on 16 vCPUs (AMD EPYC)."]}}